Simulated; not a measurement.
{"formula": "HfZrRh2Sb2", "space_group": "R3m", "property": "elastic stiffness", "method": {"name": "r²SCAN, from the stresses under strains of about 1% with the atoms relaxed, at 0 K", "program": "dft", "known_error": "In our tests of r²SCAN on semiconductors and insulators without moments, the bulk modulus was typically 6% from the measured one (167 crystals), and the shear modulus 4%, mostly too high (57)."}, "notes": ["The constants are the independent ones, in Voigt's notation, with x along a and y in the plane of a and b.", "The first three moduli are a polycrystal's, as Hill's means of Reuss's and Voigt's bounds, and they give the sound speeds and the Debye temperature. The hydrostatic bulk modulus is a single crystal's, in the limit of zero pressure. The minimum conductivity is Cahill's estimate of what vibrations alone would carry in the same solid fully disordered, at high temperature, and isn't the crystal's.", "An elastically stable crystal can still have unstable vibrations.", "The values leave out spin–orbit coupling.", "The remaining notes are on the crystal's structure and ground state.", "The gap in r²SCAN is typically 20 to 30% too narrow, by our tests."], "values": {"bulk_modulus_GPa": 151, "shear_modulus_GPa": 69.8, "young_modulus_GPa": 181, "poisson_ratio": 0.3, "elastically_stable": true, "elastic_constants_GPa": {"C11": 246, "C12": 105, "C13": 103, "C33": 248, "C44": 67.8, "C14": -3.6}, "density_g_per_cm3": 9.64, "hydrostatic_bulk_modulus_GPa": 151, "bulk_modulus_bounds_GPa": [151, 151], "shear_modulus_bounds_GPa": [69.7, 69.9], "universal_anisotropy_index": 0.01, "bulk_over_shear_modulus": 2.17, "young_moduli_along_x_y_z_GPa": [184, 184, 188], "linear_compressibilities_along_x_y_z_per_TPa": [2.2, 2.2, 2.21], "longitudinal_sound_speed_km_per_s": 5.04, "transverse_sound_speed_km_per_s": 2.69, "mean_sound_speed_km_per_s": 3.01, "debye_temperature_K": 326, "minimum_lattice_thermal_conductivity_W_per_m_K": 0.77}, "structure": {"cell": {"a": 4.441, "c": 21.761}, "sites": [["Hf", "3a", 0, 0, 0], ["Zr", "3a", 0, 0, 0.4999], ["Rh", "3a", 0, 0, 0.1245], ["Rh", "3a", 0, 0, 0.6254], ["Sb", "3a", 0, 0, 0.2504], ["Sb", "3a", 0, 0, 0.7496]], "relaxed_in": "r²SCAN", "starting_structure": "a calculated one from the Alexandria database"}, "ground_state": {"method": "r²SCAN", "program": "dft", "energy_above_hull_meV_per_atom": 0, "magnetic_order": "none"}, "run_times": {"this_property": ["r²SCAN relaxation in a fixed cell for the elastic constants, 2 runs (6 atoms, 196 k-points): 13 s (4 steps) and 18 s (5 steps) on 16 vCPUs (AMD EPYC).", "r²SCAN relaxation in a fixed cell for the elastic constants, 2 runs (6 atoms, 196 k-points): 42 s (4 steps) and 51 s (5 steps) on 4 vCPUs (AMD EPYC).", "Together these used 14 vCPU-minutes."]}}